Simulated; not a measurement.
{"formula": "Ra2Si5N8", "space_group": "Pmn2_1", "property": "relaxed structure and formation energy", "method": {"name": "r²SCAN", "program": "dft", "known_error": "On compounds other than oxides and halides in our tests, it missed measured formation enthalpies by 0.06 eV per atom and volumes by 1.6% on average."}, "notes": ["A learned potential took the relaxation's first steps, and DFT finished it. No distortion of lower symmetry was looked for, except any that an order of spins or orbitals brings, so the crystal may be unstable against one.", "The values with spin–orbit coupling rest on a further run, with no atom moved. All the others leave it out.", "The hull is built from a list of measured and predicted phases of these elements, in the same method. Most of those were relaxed by a learned potential and then loosely by DFT, which in a few left the potential's cell as it was.", "A label such as Ra1 counts that element's sites, in the structure's order.", "The formation energy is relative to bcc Ra, diamond Si and N₂ molecules.", "Our list of phases has no other structure of this formula, so none was compared.", "Nearly all the compounds of Ra from which the hull is built are copies of like elements' compounds, so a missing competing phase is likelier than usual.", "Radium has no stable isotope, so this crystal is radioactive.", "The gap in r²SCAN is typically 20 to 30% too narrow, by our tests."], "structure": {"cell": {"a": 5.835, "b": 7.031, "c": 9.448}, "sites": [["Ra", "2a", 0, 0.1208, 0], ["Ra", "2a", 0, 0.1483, 0.3683], ["Si", "2a", 0, 0.5806, 0.9057], ["Si", "2a", 0, 0.6007, 0.4719], ["Si", "2a", 0, 0.9482, 0.6892], ["Si", "4b", 0.2501, 0.3372, 0.6886], ["N", "2a", 0, 0.4272, 0.6049], ["N", "2a", 0, 0.5853, 0.096], ["N", "2a", 0, 0.7983, 0.8343], ["N", "2a", 0, 0.8227, 0.5335], ["N", "4b", 0.234, 0.0978, 0.6971], ["N", "4b", 0.2459, 0.5535, 0.361]], "relaxed_in": "r²SCAN", "before_relaxation": {"source": "a guess, made by putting other elements into another crystal's structure, with its cell estimated from like compounds, by learned potentials and a fit to DFT's volumes", "space_group": "Pmn2_1", "cell": {"a": 5.879, "b": 7.06, "c": 9.532}, "sites": [["Ra", "2a", 0, 0.1103, 0], ["Ra", "2a", 0, 0.1465, 0.3655], ["Si", "2a", 0, 0.5791, 0.9075], ["Si", "2a", 0, 0.6012, 0.472], ["Si", "2a", 0, 0.9462, 0.6884], ["Si", "4b", 0.2499, 0.3377, 0.6897], ["N", "2a", 0, 0.4288, 0.6064], ["N", "2a", 0, 0.589, 0.0966], ["N", "2a", 0, 0.7947, 0.8321], ["N", "2a", 0, 0.8238, 0.5322], ["N", "4b", 0.2327, 0.0983, 0.6986], ["N", "4b", 0.2458, 0.5541, 0.3617]]}}, "values": {"formation_energy_eV_per_atom": -1.294, "energy_above_hull_meV_per_atom": 13, "cohesive_energy_eV_per_atom": 5.6, "band_gap_eV": 3.66, "gap_is_direct": false, "least_direct_gap_eV": 3.7, "density_g_per_cm3": 6.04, "volume_Å3_per_atom": 12.92, "magnetic_order": "none", "formation_energy_with_spin_orbit_eV_per_atom": -1.294, "band_gap_with_spin_orbit_eV": 3.67, "least_direct_gap_with_spin_orbit_eV": 3.71, "dimensions_of_bonding": 3, "is_polar": true, "nearest_neighbours_Å": {"Si–N": 1.67, "Ra–N": 2.76}, "neighbours": {"Ra1": "10 N at 2.76 to 3.39 Å and 2 Si at 3.18 and 3.35 Å [1 more N at 3.87 Å]", "Ra2": "10 N at 2.77 to 3.41 Å and 6 Si at 3.33 to 3.50 Å [3 more N at 4.01 to 4.08 Å]", "Si1, Si2 and Si4": "4 N at 1.67 to 1.81 Å [SiN₄ tetrahedron, angles 104 to 114°]", "Si3": "4 N (3 at 1.72 and 1 at 1.73 Å) [SiN₄ tetrahedron, angles 105 to 111°]", "N1": "3 Si (1 at 1.75 and 2 at 1.78 Å) and 1 Ra at 2.97 Å", "N2": "3 Si (2 at 1.79 and 1 at 1.80 Å) and 1 Ra at 3.39 Å", "N3 and N4": "2 Si at 1.67 to 1.73 Å (141 to 151° apart) and 3 Ra at 2.76 to 2.96 Å", "N5": "2 Si at 1.69 and 1.72 Å (131° apart) and 4 Ra at 2.83 to 3.41 Å", "N6": "3 Si (1 at 1.80 and 2 at 1.81 Å) and 2 Ra at 3.03 and 3.19 Å"}, "shortest_distances_of_other_pairs_Å": {"Si–Si": 2.92, "Ra–Ra": 3.49}, "lowest_mixture_of_other_formulas": [{"formula": "RaSi7N10", "space_group": "Pc", "share_of_atoms": 0.6, "formation_energy_eV_per_atom": -1.335, "structure_is_by_analogy": true}, {"formula": "RaSiN2", "space_group": "Cmce", "share_of_atoms": 0.4, "formation_energy_eV_per_atom": -1.263, "structure_is_by_analogy": true}], "energy_above_that_mixture_meV_per_atom": 13}, "notes_on_the_results": {"notes": ["Through its 10 N, each Ra shares faces with 2 Ra and 2 Si, edges with 2 Ra and 6 Si, and corners with 8 Ra and 5 Si. Through their 4 N, Si1 and Si2 each share a face with 1 Ra, edges with 2 Ra, and corners with 1 Ra and 7 Si (Si–N–Si 115 to 151°). Through its 4 N, Si3 shares faces with 2 Ra, edges with 4 Ra, and corners with 4 Si (Si–N–Si 131 to 151°). Through its 4 N, Si4 shares edges with 2 Ra, and corners with 4 Ra and 7 Si (Si–N–Si 109 to 131°).", "The relaxed crystal is itself among the listed phases, one built by analogy with a form of Ba₂Si₅N₈.", "No moments survive from a start with parallel spins.", "The band gap is indirect, from a point near k = (0, 0.5, 0.33) to a point near k = (0.11, 0, 0). The least direct gap lies at Γ. Here k is in the reciprocal axes of the conventional cell."]}, "run_times": {"relaxation_and_ground_state": ["The learned potential PET-MAD, first guess at the structure, which DFT may not use (30 atoms): 11 s on 4 vCPUs (AMD EPYC).", "r²SCAN single point, 2 runs (30 atoms, 24 k-points): 35 s and 2.1 min (spin-polarised) on 4 vCPUs (Intel Xeon).", "r²SCAN single point (30 atoms, 96 k-points): 26 s on 16 vCPUs (Intel Xeon).", "r²SCAN relaxation (30 atoms, 24 k-points, 8 steps): 73 s on 16 vCPUs (Intel Xeon).", "r²SCAN single point with band energies, 2 runs (30 atoms, 24 k-points): 29 s (bands at 41 k-points) and 49 s (bands at 53 k-points) on 16 vCPUs (Intel Xeon).", "r²SCAN single point with band energies, 2 runs (30 atoms, 24 k-points, bands at 6 k-points): 37 to 38 s each on 4 vCPUs (Intel Xeon).", "r²SCAN+SOC single point with band energies (30 atoms, 24 k-points, bands at 15 k-points): 2.9 min on 16 vCPUs (Intel Xeon).", "Together these used 1.8 vCPU-hours."]}}